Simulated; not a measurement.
{"material": "amorphous In₈Se₅₆S₃₆", "family": "infrared chalcogenide glasses", "design": {"base": "Se", "second": "S", "second_percent": 36, "third": "In", "third_percent": 8, "fourth": null, "fourth_percent": 0}, "nominal_atomic_percent": {"In": 8.0, "S": 36.0, "Se": 56.0}, "method": "One cell of this glass, which learned potentials quenched from the melt and DFT then relaxed. One cell's values scatter about the glass's. The melts were cooled under a load, which was chosen to bring six trial glasses near their measured densities. So fast a quench leaves more disorder than a real glass has, and the composition may really crystallise or unmix. VASP then calculated the cells in r²SCAN+rVV10 at one k-point, without spin. A cell counts as relaxed if no force is over 0.15 eV/Å. A learned potential proposes how the ions follow a strain or a field, and directions in which it slides are pinned. That can leave one cell's modulus a fifth too high. The moduli are Voigt's averages, an upper bound. Neighbours are counted within 0.4 Å of the sum of their covalent radii but not across four-membered rings, and their means are over the atoms. The mean bond length averages each kind of bond's median. The formation energy is from the elements' crystals and molecules, whose runs had their own cutoff and k-meshes, with no correction. The electrons' responses are plain r²SCAN's. The spectrum is of independent electrons on a finer mesh, with the empty bands raised by HSE06's shift. Tauc's line is fitted where α is 100,000 to 400,000 per cm. The index is at 1550 nm, from that spectrum alone. The index leaves out the defects' absorption, below the Tauc gap or under 0.25 eV in r²SCAN. A nearly gapless cell's index can be a fifth from the others'.", "check_against_measurements": {"summary": "Against measurements on chalcogenide films and glasses, this method's mean error, and its root-mean-square error in a change, were: density 3% low and 4% (32 cases, and 1 with no value); Young's modulus 14% low and 20% (32 cases); index 7% high and 11% (18 cases); dielectric constant κ 4% high and 24% (8 cases, and 2 with no value); Tauc gap 22% low and 29% (27 cases). Over amorphous materials of all sorts, they were 1% high and 2% for 50 bond lengths, and 1% high and 13% for 53 coordination numbers. Between like materials the Tauc gap did no better than predicting no change. There were too few cases to judge dielectric constant κ. No formation energy or thermal conductivity was compared.", "properties": {"density": {"bar": "met", "least_change_taken_as_resolved": "10%"}, "Young's modulus": {"bar": "missed, with an error in a change of 20%, against a bar of 13% and 44% for predicting no change", "least_change_taken_as_resolved": "22%"}, "refractive index": {"bar": "missed, with an error in a change of 11%, against a bar of 3.5% and 22% for predicting no change", "least_change_taken_as_resolved": "13%"}, "mean bond length": {"bar": "missed, with an error in a change of 2.7% among films, against a bar of 2% and 22% for predicting no change", "least_change_taken_as_resolved": "4%"}, "mean coordination number": {"bar": "missed, with an error in a change of 13% (15% among films), against a bar of 10% and 69% for predicting no change", "least_change_taken_as_resolved": "17%"}}, "failed": {"Tauc gap, between like materials": "an error in a change of 29%, against a bar of 9% and 24% for predicting no change"}}, "atoms_in_the_cell": {"In": 8, "S": 36, "Se": 56}, "density_g_per_cm3": 3.665, "youngs_modulus_gpa": 12.424, "mean_coordination": 2.3, "mean_bond_length_angstrom": 2.352, "formation_energy_ev_per_atom": -0.002, "refractive_index": 2.516, "tauc_gap_ev": 1.401, "bulk_modulus_gpa": 11.954, "shear_modulus_gpa": 4.682, "hse06_gap_between_levels_at_gamma_ev": 0.341, "failures": ["It gave no response to a field. Its gap in r²SCAN is under 0.25 eV, which is too narrow for a finite field."], "structure_from_the_learned_potential": {"cubic_cell_side_angstrom": 14.244, "positions_angstrom": {"In": [[8.824, 11.692, 1.944], [13.184, 8.796, 1.431], [12.678, 12.805, 1.713], [6.414, 7.376, 3.11], [8.571, 8.679, 13.767], [10.377, 1.104, 14.187], [9.186, 1.056, 10.509], [8.999, 12.299, 12.219]], "S": [[4.424, 14.12, 11.506], [7.021, 0.606, 2.009], [7.513, 5.218, 2.667], [2.545, 6.419, 10.688], [14.069, 10.475, 8.911], [4.427, 10.326, 12.587], [11.792, 12.76, 7.299], [10.391, 3.559, 0.192], [2.919, 0.788, 5.132], [6.323, 5.941, 13.651], [3.941, 7.415, 3.211], [14.077, 1.431, 4.21], [2.622, 5.834, 0.36], [2.874, 12.513, 2.224], [1.475, 4.515, 4.013], [1.61, 0.986, 3.45], [4.996, 11.628, 14.037], [4.638, 1.046, 4.15], [4.091, 3.639, 2.13], [13.475, 13.488, 8.099], [10.818, 6.361, 9.096], [13.338, 1.395, 7.941], [5.001, 3.103, 3.871], [2.845, 0.615, 12.557], [4.691, 10.212, 7.946], [7.406, 10.27, 4.779], [6.847, 12.98, 2.738], [11.188, 9.119, 7.372], [5.438, 5.299, 11.959], [13.446, 10.453, 10.799], [9.927, 7.597, 7.599], [13.784, 2.197, 9.698], [0.615, 12.352, 4.985], [9.882, 10.958, 14.049], [4.021, 8.857, 6.613], [7.486, 11.468, 6.426]], "Se": [[10.324, 11.967, 8.906], [0.688, 6.369, 13.731], [6.965, 2.544, 6.35], [1.863, 2.252, 9.578], [3.487, 7.768, 1.097], [0.359, 7.791, 3.388], [1.373, 7.781, 11.953], [1.217, 3.876, 6.099], [1.088, 11.413, 2.945], [8.251, 1.02, 5.221], [13.883, 3.193, 1.118], [5.364, 11.992, 6.79], [5.245, 0.688, 0.576], [5.989, 1.333, 8.226], [4.654, 7.056, 10.842], [11.787, 7.468, 12.269], [9.031, 3.573, 8.499], [12.451, 3.994, 13.774], [11.192, 7.562, 0.334], [12.622, 0.683, 12.868], [11.37, 9.416, 11.024], [13.142, 13.596, 4.498], [1.821, 9.19, 6.39], [10.684, 3.857, 3.348], [13.688, 12.024, 13.687], [7.57, 11.041, 10.52], [9.935, 10.498, 3.953], [8.477, 6.113, 13.169], [2.484, 2.678, 11.751], [4.113, 4.233, 8.274], [4.35, 10.89, 1.803], [9.602, 5.871, 3.083], [7.052, 9.323, 1.489], [13.18, 6.377, 6.53], [2.64, 11.157, 11.57], [12.963, 6.775, 8.822], [0.713, 10.166, 0.135], [8.062, 8.832, 11.203], [14.098, 0.778, 0.428], [10.422, 1.53, 6.093], [7.543, 5.425, 9.082], [5.983, 5.529, 7.42], [11.032, 13.312, 10.698], [10.143, 3.412, 10.568], [7.306, 8.144, 5.456], [10.426, 14.036, 2.145], [8.199, 0.453, 12.891], [1.246, 8.704, 8.6], [10.561, 3.816, 5.76], [13.888, 5.564, 3.363], [12.675, 8.563, 5.705], [2.302, 5.468, 7.449], [5.395, 2.987, 0.424], [7.72, 14.125, 8.737], [3.567, 12.687, 10.052], [12.238, 10.614, 3.13]]}}, "structure_relaxed_by_dft": {"cubic_cell_side_angstrom": 14.331, "positions_angstrom": {"In": [[8.904, 11.731, 1.948], [13.132, 8.859, 1.428], [12.821, 12.883, 1.776], [6.553, 7.481, 3.1], [8.761, 8.643, 13.885], [10.541, 1.041, 14.237], [9.18, 0.967, 10.524], [9.186, 12.26, 12.287]], "S": [[4.325, 14.327, 11.53], [7.111, 0.566, 1.958], [7.675, 5.276, 2.794], [2.624, 6.513, 10.772], [14.068, 10.469, 9.041], [4.287, 10.33, 12.597], [11.884, 12.763, 7.291], [10.522, 3.54, 0.055], [3.035, 0.779, 5.029], [6.248, 6.018, 13.943], [4.041, 7.468, 3.306], [14.297, 1.499, 4.19], [2.584, 5.901, 0.458], [2.828, 12.598, 2.1], [1.72, 4.647, 3.941], [1.699, 1.03, 3.366], [4.971, 11.656, 13.992], [4.748, 1.096, 4.058], [4.203, 3.601, 2.022], [13.555, 13.512, 8.1], [10.974, 6.199, 8.995], [13.347, 1.307, 7.911], [5.066, 3.16, 3.819], [2.756, 0.689, 12.613], [4.697, 10.361, 8.051], [7.37, 10.372, 4.767], [6.998, 13.097, 2.839], [11.335, 9.108, 7.459], [5.296, 5.296, 12.32], [13.482, 10.434, 10.939], [9.96, 7.855, 8.062], [13.577, 2.2, 9.675], [0.689, 12.475, 4.941], [10.071, 10.931, 14.159], [3.997, 8.941, 6.78], [7.44, 11.596, 6.392]], "Se": [[10.441, 11.959, 8.911], [0.712, 6.421, 13.818], [6.767, 2.723, 6.583], [1.544, 2.47, 9.677], [3.308, 7.898, 1.3], [0.185, 7.838, 3.533], [1.425, 7.857, 12.042], [1.46, 3.921, 6.0], [1.096, 11.457, 2.887], [8.068, 1.3, 5.336], [13.999, 3.27, 0.965], [5.334, 12.09, 6.817], [5.345, 0.634, 0.496], [5.928, 1.411, 8.465], [4.735, 7.045, 11.041], [11.86, 7.33, 12.299], [9.023, 3.734, 8.512], [12.555, 3.914, 13.63], [11.268, 7.409, 0.313], [12.835, 0.555, 12.963], [11.441, 9.325, 11.143], [13.319, 13.733, 4.479], [1.818, 9.281, 6.512], [10.926, 3.991, 3.397], [13.846, 12.092, 13.82], [7.638, 11.027, 10.655], [9.983, 10.519, 3.977], [8.37, 6.063, 13.326], [2.265, 2.742, 11.828], [4.208, 4.514, 8.315], [4.39, 11.043, 1.703], [9.737, 5.971, 3.268], [7.126, 9.396, 1.414], [13.387, 6.321, 6.481], [2.558, 11.29, 11.615], [13.079, 6.757, 8.765], [0.69, 10.165, 0.211], [8.207, 8.813, 11.277], [14.227, 0.805, 0.48], [10.273, 1.488, 6.18], [7.523, 5.501, 9.281], [6.047, 5.973, 7.596], [11.12, 13.369, 10.669], [9.991, 3.415, 10.637], [7.353, 8.26, 5.494], [10.524, 14.084, 2.151], [8.334, 0.32, 12.968], [1.18, 8.729, 8.712], [11.008, 3.686, 5.774], [14.145, 5.526, 3.278], [12.758, 8.437, 5.481], [2.318, 5.572, 7.448], [5.57, 2.937, 0.395], [7.604, 14.175, 8.798], [3.496, 12.828, 10.107], [12.299, 10.644, 3.209]]}}, "run_times": ["melt and quench on a learned NEP in LAMMPS, and an anneal on PET-MAD-S 1.6, 6 runs (100 atoms): 1,178 to 1,317 s each on 4 vCPUs (AMD EPYC).", "r²SCAN+rVV10 relaxation in VASP, 6 runs (100 atoms): 886 to 3,330 s each on 16 vCPUs (AMD EPYC, Intel Xeon).", "a step, with no result, 4 runs: 82 to 222 s each on 16 vCPUs (AMD EPYC, Intel Xeon).", "r²SCAN+rVV10 elastic constants in VASP, with no result: 1,812 s on 16 vCPUs (AMD EPYC).", "HSE06 levels in VASP, 4 runs (100 atoms): 224 to 1,742 s each on 16 vCPUs (AMD EPYC, Intel Xeon).", "r²SCAN optical spectrum in VASP, 4 runs (100 atoms): 678 to 1,029 s each on 16 vCPUs (AMD EPYC, Intel Xeon).", "r²SCAN+rVV10 elastic constants in VASP, 5 runs (100 atoms): 951 to 2,266 s each on 16 vCPUs (AMD EPYC, Intel Xeon)."]}